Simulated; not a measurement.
{"formula": "K3AlO3", "space_group": "C2/m", "property": "electric field gradients and quadrupole couplings", "method": {"name": "r²SCAN", "program": "dft", "known_error": "In our tests on 74 crystals, 83 quadrupole couplings of various elements lay typically 10% from the measured ones, and within 25% four times in five, though small ones can be far off."}, "notes": ["The gradients are for atoms at rest. Vzz is the tensor's principal value of largest size. A coupling is the size of eQVzz/h, for the isotope's tabulated quadrupole moment Q (Stone, IAEA, INDC(NDS)-0833, 2021). A site's number counts its element's sites in the structure's order.", "The remaining notes are on the crystal's structure and ground state.", "The gap in r²SCAN is typically 20 to 30% too narrow, by our tests."], "caution": "Some of these results are doubtful; see the notes after them.", "structure": {"cell": {"a": 6.977, "b": 10.969, "c": 6.433, "beta": 102.7}, "sites": [["K", "4g", 0, 0.1952, 0], ["K", "4h", 0, 0.2659, 0.5], ["K", "4i", 0.3718, 0, 0.1472], ["Al", "4i", 0.1623, 0, 0.6455], ["O", "4i", 0.0993, 0, 0.3541], ["O", "8j", 0.2171, 0.3687, 0.2378]], "relaxed_in": "r²SCAN", "starting_structure": "a calculated one from the Materials Project"}, "values": {"sites": {"K1": {"Vzz_1e21_V_per_m2": -0.61, "asymmetry": 0.91, "isotope": "39K", "quadrupole_coupling_size_MHz": 0.891, "highest_NQR_line_MHz": 0.503}, "K2": {"Vzz_1e21_V_per_m2": -2.12, "asymmetry": 0.4, "isotope": "39K", "quadrupole_coupling_size_MHz": 3.1, "highest_NQR_line_MHz": 1.59}, "K3": {"Vzz_1e21_V_per_m2": -3.24, "asymmetry": 0.71, "isotope": "39K", "quadrupole_coupling_size_MHz": 4.72, "highest_NQR_line_MHz": 2.55}, "Al": {"Vzz_1e21_V_per_m2": 3.03, "asymmetry": 0.21, "Vzz_axis": "at 90° to its shortest bond (to O)", "isotope": "27Al", "quadrupole_coupling_size_MHz": 10.7, "highest_NQR_line_MHz": 3.2}, "O1": {"Vzz_1e21_V_per_m2": 2.56, "asymmetry": 0.2, "isotope": "17O", "quadrupole_coupling_size_MHz": 1.59, "highest_NQR_line_MHz": 0.472}, "O2": {"Vzz_1e21_V_per_m2": -1.72, "asymmetry": 0.8, "isotope": "17O", "quadrupole_coupling_size_MHz": 1.06, "highest_NQR_line_MHz": 0.29}}}, "ground_state": {"method": "r²SCAN", "program": "dft", "energy_above_hull_meV_per_atom": 0, "magnetic_order": "none"}, "notes_on_the_results": {"notes": ["By Löwdin's projections, Al's p orbital along the axis of Vzz holds 0.48 electrons, and the two across it 0.47 each on average. These counts move charge from anions to cations, so they compare only between sites with like neighbours, and to about 0.03 electron. In our tests an imbalance of under 0.2 electron followed the gradient poorly.", "Where the asymmetry is near 1, Vzz's sign and axis say little.", "The remaining notes are on the crystal's structure and ground state.", "Learned potentials relaxed some other structures of this formula and put them higher, and DFT didn't calculate them, so one may still be lower."]}, "run_times": {"this_property": ["r²SCAN single point with electric field gradients (14 atoms, 180 k-points): 5 s on 16 vCPUs (AMD EPYC).", "r²SCAN single point (14 atoms, 180 k-points): 7 s on 16 vCPUs (AMD EPYC).", "Together these used 3.2 vCPU-minutes."]}}